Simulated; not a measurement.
{"formula": "CsTmS2", "space_group": "R-3m", "property": "point defect", "of": {"defect": "N on S's site"}, "method": {"name": "HSE06 supercell at one k-point, with the atoms held where r²SCAN+rVV10 left them after a search in PBEsol, and corrected for its size", "program": "VASP 6.6.1, with our DFT code for the band gap and the permittivities, and pydefect 0.10.1 for the correction"}, "notes": ["Charges from +3 to −1 were calculated, in a supercell of 48 atoms whose images lie 11.5 Å apart. There, at one mean-value k-point, away from Γ, VASP relaxed 17 defect structures with PBEsol, and then, with r²SCAN+rVV10, the best at each charge that the defect held. A relaxation stops, often at its first step in the second functional, once it is predicted to gain under 4 meV more in the first or 8 meV in the second, and that gain is counted. One that runs out of steps may have up to 50 meV left. The size correction (after Kumagai and Oba) uses a static permittivity of 8.8 to 12.7 by axis.", "Only the nearest neighbours are listed, so longer bonds may be left out.", "The remaining notes are on the crystal's structure and ground state.", "Tm is calculated as trivalent, with its 4f electrons held in the core, so their moment and levels are left out. Its PAW file is pslibrary's, regenerated with an added f projector that was set by agreement with VASP.", "Tm's empty 4f level may really lie below the conduction band, and narrow the gap.", "The gap in r²SCAN+rVV10 is usually too narrow, unless a real 4f level lies inside it."], "caution": "Some of these results are doubtful; see the notes after them.", "values": {"host_band_gap_eV": 3.0, "stable_charges": null, "transition_levels": [{"charges": "+2/-1", "above_valence_band_eV": null, "below_conduction_band_eV": null}]}, "structure": {"cell": {"a": 3.995, "c": 23.999}, "sites": [["Cs", "3a", 0, 0, 0], ["Tm", "3b", 0, 0, 0.5], ["S", "6c", 0, 0, 0.2269]], "relaxed_in": "r²SCAN+rVV10", "starting_structure": "a calculated one from the Materials Project"}, "ground_state": {"method": "r²SCAN+rVV10", "program": "our DFT code", "energy_above_hull_meV_per_atom": 0, "magnetic_order_without_4f_moments": "none"}, "notes_on_the_results": {"notes": ["VASP then ran HSE06 on four of the defect's structures and on the perfect cell, with the atoms held. Those are the states that were stable in r²SCAN or might become so, and the hybrid hasn't tested any other charge. The valence-band top is the perfect cell's highest level, moved by r²SCAN's step from its k-point to the true top, and the gap of 3.0 eV is HSE06's by our DFT code. The 4f electrons of Tm are held in the core, so any band edge, level or trapping that they would bring is left out.", "The study in r²SCAN has these doubts. The closed shell at a charge of +1 came out unstable beside a stable open one, from whose structure it wasn't started. So a lower form or spin of it may have been missed, and its energy and levels aren't settled. The hybrid ran only on its structures, so a level beside a charge of +1 isn't settled here either.", "As the Fermi level rises through the gap, the defect's charge seems to go from +2 to −1. (+2/−1) isn't settled, and came out 0.92 eV above the valence-band top and 2.08 eV below the conduction-band bottom. It takes more than one electron at once, but there the charge +1 lies 0.06 eV higher and 0 lies 0.04 eV higher, so near that a negative U isn't shown.", "Counting from the valence-band top, the study from r²SCAN+rVV10's energies, in the same gap, has (+2/0) at 0.78 eV; (0/−1) at 0.85 eV. Not all of that study's levels are settled.", "At a charge of −1, it has 3 Tm at 2.19 Å, where S had 3 Tm at 2.72 Å and 3 Cs at 3.44 Å (of which 3 Cs are now 3.80 Å away), and lies 0.5 Å off the site. At a charge of +2, with one unpaired electron and 67% of the atoms' spin on one N, it has 1 S at 1.70 Å and 2 Tm at 2.26 Å, where S had 3 Tm at 2.72 Å and 3 Cs at 3.44 Å (of which 3 Cs are now 4.16 to 5.11 Å away and 1 Tm is now 3.70 Å away), and lies 1.9 Å off the site.", "HSE06 often makes so wide a gap too narrow, by a few tenths of an eV or, in the widest, by over 2 eV, so levels may lie further from one edge or both than is given, and one just inside the true gap may be missed.", "Another form of this crystal is 2 meV per atom lower, so this one may be unstable to a distortion that this supercell can't hold."], "on_the_method": {"known_error": "Only two deep acceptors' levels were checked, which were 0.06 and 0.13 eV deeper than measured."}}, "run_times": {"this_property": ["Our DFT code, r²SCAN single point, 2 runs (4 atoms): 5 s (100 k-points) and 6 s (392 k-points) on 4 vCPUs (AMD EPYC).", "Our DFT code, r²SCAN single point with band energies, 3 runs (4 atoms): from 6 s (100 k-points, bands at 13 k-points) to 7 s (100 k-points, bands at 60 k-points) on 4 vCPUs (AMD EPYC), summing to 19 s.", "Our DFT code, HSE06 single point with band energies (4 atoms, 100 k-points, bands at 1 k-point): 16 s on 16 vCPUs (AMD EPYC).", "Our DFT code, r²SCAN DFPT Γ-point phonons, permittivity and Born charges with their ground state (4 atoms, 100 k-points, 240-point k-mesh for the field's response in a reduced basis, 1,600-point k-mesh for the sum of the electric susceptibility): 3.3 min on 4 vCPUs (AMD EPYC).", "pydefect, finite-size charge corrections, 21 runs: 2 to 3 s each on 4 vCPUs, summing to 43 s.", "Its runs, timed or not, include those on the perfect crystal, and the semilocal search for the defect's structures."]}}